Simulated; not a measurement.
{"formula": "AuPS2", "space_group": "Pm", "property": "second-order optical susceptibility", "method": {"name": "r²SCAN perturbation theory to third order, for the electrons at low frequency with the ions held, on the structure from r²SCAN+rVV10", "program": "The DFT code, with our own scripts for the figures over directions", "known_error": "In our tests on CdTe, ZnGeP₂, GaAs and ZnO, whose gaps in r²SCAN are under 1.5 eV, the largest entries were 1.2, 1.2, 1.35 and 3.2 times those measured with infrared light (ZnO's by Zu et al., arXiv:2304.14532), and a smaller entry was far rougher."}, "notes": ["The response has local fields but no excitons, and keeps r²SCAN's own gap, which is about 0.9 eV on its k-mesh, though a mesh can miss the band edges.", "d is half of χ⁽²⁾, in Voigt's notation with x along a, y along b and z normal to both. Symmetry, and Kleinman's at low frequency, gives the entries that aren't listed, and all change sign in the inverted crystal.", "A powder's d is Kurtz and Perry's root mean square over orientations, which ignores phase matching. The largest d is a size, without its sign.", "The values leave out spin–orbit coupling."], "caution": "The crystal's structure or ground state is in some doubt; see the notes after the results.", "values": {"powder_d_pm_per_V": 16.4, "largest_d_with_pump_and_harmonic_polarised_alike_pm_per_V": 21.8, "light_polarised_for_that_d": "at θ = 39° from z and φ = 42° from x", "d_pm_per_V": {"d13": 21.1, "d11": -19.8, "d32": 10.6, "d12": 5.73, "d31": 0.73, "d33": -0.53}, "refractive_indices_for_light_polarised": {"at θ = 3° from z and φ = 180° from x": 2.41, "at θ = 87° from z and φ = 0° from x": 2.751, "along b": 2.841}, "miller_ratio_pm_per_V": 0.07}, "structure": {"cell": {"a": 5.527, "b": 3.224, "c": 5.314, "beta": 112.23}, "sites": [["Au", "1a", 0, 0, 0], ["P", "1a", 0.3426, 0, 0.866], ["S", "1a", 0.6802, 0, 0.1903], ["S", "1b", 0.3376, 0.5, 0.5914]], "relaxed_in": "r²SCAN+rVV10", "starting_structure": "a calculated one from the Alexandria database"}, "ground_state": {"method": "r²SCAN+rVV10", "program": "dft", "energy_above_hull_meV_per_atom": 23, "magnetic_order": "none"}, "notes_on_the_results": {"notes": ["Miller's ratio is the powder's d over the cube of the mean linear susceptibility. The run bounds its own numerical error at 0.03 pm/V in an entry of d.", "The remaining notes are on the crystal's structure and ground state.", "At its size, the gap in r²SCAN+rVV10 is typically 20 to 40% too narrow, by our tests, and can be under half the real one."]}, "run_times": {"this_property": ["r²SCAN DFPT Raman tensors and χ⁽²⁾ with their ground state (4 atoms, 140 k-points, 832-point k-mesh for the density and further k-points of its own for the field's response): 3.5 min on 16 vCPUs (Intel Xeon)."]}}